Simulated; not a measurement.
{"fragment": "Si2Cl6", "formula": "Si2Cl6", "covered_by": "CH2CHCH2*, 2 in the cell, or 1.7 a nm²", "face": "NiSi(111)", "about": "Part of a network of reactions for the thermal atomic layer deposition of NiSi on itself. The slab was cut from the crystal at rev-vdW-DF2's lattice (a = 5.156, b = 3.364, c = 5.600 Å), and is 8.2 Å thick, with its lowest 57% of atoms held and Ni and Si outermost. In rev-vdW-DF2 it had the lowest surface energy, by only 1 to 3%, of 39 endings of 9 low-index faces that aren't polar, each in its smallest cell, at chemical potentials midway between those of the film's equilibria with its two neighbouring solids. In rev-vdW-DF2's tests of this slab with Cl, CO and an adatom, a finer k-mesh than the energies' moved an energy of adsorption by up to 0.01 eV (0.8%), a wider cell (where the site was the same) by 0.009 eV (0.7%), and more held layers by 0.03 eV (2.3%), where the percentages are of those energies' mean size.", "method": "Plane-wave PAW DFT in our DFT code. rev-vdW-DF2 made the structures and vibrations, from starts that learned potentials proposed, and r²SCAN+rVV10, optB88-vdW and RPBE are single points on those structures. optB88-vdW is close kin to rev-vdW-DF2, so their agreement shows little. RPBE has no dispersion, so it binds large fragments too weakly, to the slab and to each other. A star marks what is adsorbed. Energies are electronic, with no zero-point energy unless they say so. PET-MAD ran with D3 dispersion. The slab is Ni42Si48, with its lowest 51 atoms held, in a cell of 1.16 nm² by 27.5 Å, with a dipole correction. Its k-mesh is 2×2 shifted for structures and 3×3 shifted for energies, which are extrapolated from a Gaussian smearing of 0.2 eV. Each energy had a search for lower electronic states. rev-vdW-DF2's also tested for a magnet, and the other methods have spin only where it found one. In a bond or a structure the slab's atoms are marked (s) and the layer's (l), and z is from the slab's highest atom under the layer alone. Atoms count as bonded within 1.22 times the sum of their covalent radii plus 0.1 Å, and hollows of different stacking aren't told apart. Wavenumbers are with the slab held still, so by the reduced mass the stretch of a bond to one of its atoms is too low, by up to about half where that atom is much the lighter. The layer is held still too, so the stretch of a heavy atom's bond to one of its light atoms can be several times too low. The layer's copies are spectators, and whatever the equation names is added to them. Every structure has that same count, which stay whole on the slab but are arranged anew, and its energy is taken against the layer alone, as its own search arranged it, which needn't be the lowest way. What is added can squeeze the spectators into the rest of a small cell, which can cost more than on a wide face at this coverage. Only a metal atom that is added, bare or in a complex, may bond to spectators, and not if one of its ligands is their like. Any other bond to one counts as another species, and so as another step. Whether such a layer would form, or last at a process's temperature, isn't tested here.", "the_layer_alone_in_rev-vdW-DF2": {"copies_by_their_bonds": {"C to 1 Si (×3)": 2}}, "known_errors": ["Against 9 binding energies of H, O and small molecules on Ru, Rh and Ir, derived from measurements, the mean absolute error was 0.33 eV (29% of the mean size) in rev-vdW-DF2, 0.49 (43%) in r²SCAN+rVV10, 0.33 (29%) in optB88-vdW and 0.29 (25%) in RPBE. In rev-vdW-DF2, all of them were too strong. RPBE's error is mostly that of NH₃ and two alkanes, which it binds too weakly or not at all. In rev-vdW-DF2, 7 differences between them of over 0.2 eV (0.61 on average) were 25% off, and 100% had the right sign. So rev-vdW-DF2 missed our pass mark (0.2 eV and 25%, with differences under 50% off and 85% right in sign). Trends between faces are barely tested. No measured case had a halogen, a precursor or a large ligand, or was on Mo or a compound.", "That check is of clean faces. Among spectators only two values were checked, water's binding among O on Ru and CO's barrier to burning among O on Rh (with 0.44 of a layer, against the measured 0.5), and the mean absolute error was 0.18 eV (20% of the mean size) in rev-vdW-DF2, 0.33 (37%) in r²SCAN+rVV10, 0.18 (21%) in optB88-vdW and 0.27 (30%) in RPBE. These are too few for a pass.", "A lower arrangement may exist. A fragment that is no step's reactant has seldom had such a start.", "Of 161 random states and tops on covered faces, a search twice as long from another seed found one lower by over 0.1 eV for 29 (18%), by 1.12 eV at most, and only a higher one for 25. It found one for 1 of the 2 that had none.", "In 14 random cases with no spin in the narrower cells, VASP's r²SCAN+rVV10 gave the saddles' heights over their two ends within 0.008 eV of this program's on average (1.0% of their mean size), and 0.04 eV at worst."], "search": "The learned potential PET-MAD relaxed 56 starts, and then 32 changes to the lowest. The starts brought the free molecule down onto the layer or into a hole in it, or took its poses from the clean face, so a lower form may lie behind a barrier. Another learned potential relaxed the lowest again. DFT relaxed 3 of the proposed structures.", "reaction": "Si2Cl6(g) → Si2Cl6*", "its_energy_eV": {"covered": {"rev-vdW-DF2": -0.63, "r²SCAN+rVV10": -0.66, "optB88-vdW": -0.84, "RPBE": 0.47, "range": "1.31 eV, 202% of their mean size (0.21 eV without RPBE)", "signs": "differ, but only by RPBE's"}, "clean": {"rev-vdW-DF2": -0.54, "r²SCAN+rVV10": -0.58, "optB88-vdW": -0.71, "RPBE": 0.39}}, "rise_from_the_clean_face_eV": {"rev-vdW-DF2": -0.08, "r²SCAN+rVV10": -0.09, "optB88-vdW": -0.13, "RPBE": 0.08, "range": "0.21 eV, of values near zero (0.05 eV without RPBE)", "signs": "differ, but only by RPBE's"}, "in_rev-vdW-DF2": {"bonded": "it lies clear of the slab", "bonded_on_the_clean_face": "no bond to the slab", "bonds_to_the_slab_Å": "none, and the nearest contact is 3.51 Å", "own_bonds_Å": {"Cl1–Si2": 2.05, "Si2–Cl3": 2.05, "Si2–Cl4": 2.05, "Si2–Si5": 2.37, "Si5–Cl6": 2.05, "Si5–Cl7": 2.05, "Si5–Cl8": 2.05}, "bader_charge_e": -0.06, "bader_charges_e": {"Cl1": -0.73, "Si2": 2.15, "Cl3": -0.72, "Cl4": -0.73, "Si5": 2.14, "Cl6": -0.73, "Cl7": -0.73, "Cl8": -0.72}, "work_function_eV": {"the_layer_alone": 4.2, "with_it": 4.18}, "wavenumbers_cm-1": "10 18 22 31 33 35 37 78 82 115 116 129 161 167 195 198 225 324 428 555 561 564 577 583", "to_the_nearest_spectators_Å": ["Cl4–H(l) 2.92", "Cl1–H(l) 2.94"], "structure_Å": "Cl1 0.00 0.00 3.21; Si2 1.77 0.13 4.25; Cl3 1.43 -0.34 6.21; Cl4 3.12 -1.21 3.48; Si5 2.62 2.33 4.10; Cl6 1.55 3.40 2.71; Cl7 4.60 2.30 3.58; Cl8 2.43 3.26 5.92; H(l) 5.76 -0.81 2.30; H(l) 0.76 -2.56 1.99"}, "run_times": ["a search for a fragment's layers with the learned potential PET-MAD (154 atoms): 4,420 s on 16 vCPUs (AMD EPYC).", "anneals by molecular dynamics, and relaxations with a learned potential, and not DFT (106 atoms): 54 s on one shared H100.", "relaxations with a learned potential, and not DFT, 2 runs (106 to 114 atoms): 1 s each on one shared H100.", "rev-vdW-DF2 relaxation of a slab in our DFT code, 5 runs (106 to 114 atoms): 80 to 599 s each on 16 vCPUs (AMD EPYC, Intel Xeon).", "rev-vdW-DF2 single point on a slab in our DFT code, with a search for lower electronic states, 3 runs (106 to 114 atoms): 76 to 1,164 s each on 16 vCPUs (AMD EPYC, Intel Xeon).", "a search for a fragment's poses with the learned potential PET-MAD (98 atoms): 642 s on 16 vCPUs (AMD EPYC).", "a search for a fragment's poses among spectators with the learned potential PET-MAD (114 atoms): 500 s on 16 vCPUs (Intel Xeon).", "r²SCAN+rVV10 single point on a slab in our DFT code, with a search for lower electronic states, 2 runs (106 to 114 atoms): 193 to 588 s each on 16 vCPUs (AMD EPYC, Intel Xeon).", "optB88-vdW single point on a slab in our DFT code, with a search for lower electronic states, 2 runs (106 to 114 atoms): 52 to 58 s each on 16 vCPUs (AMD EPYC).", "RPBE single point on a slab in our DFT code, with a search for lower electronic states, 2 runs (106 to 114 atoms): 72 to 85 s each on 16 vCPUs (AMD EPYC).", "rev-vdW-DF2 force constants of an adsorbate by finite differences in our DFT code, 2 runs (114 atoms): 466 to 471 s each on 16 vCPUs (AMD EPYC)."]}